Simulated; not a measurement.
{"formula": "Sc2TaGe2", "space_group": "P4/mbm", "property": "magnetic ground state among collinear orders", "method": {"name": "r²SCAN", "program": "dft", "known_error": "On metals with no moment on V to Ni or in an f shell in our tests, it told rightly whether a magnet has a net moment or is an antiferromagnet in 4 of 7, gave moments to 7 of 18 that have no magnetic order, and made weak magnets' moments several times too large. Its competing phases and elements may have used any of our builds. Put on one zero, their energies agreed within 0.13 meV per atom in nine of ten, but about one magnetic run in fifty ended in another state."}, "notes": ["The moments are spins alone, and a site's is that within a sphere whose radius is about 0.4 of its atom's shortest bond.", "The values with spin–orbit coupling rest on a further run, with no atom moved and the spins started along c. All the others leave it out.", "The magnetic orders were compared without spin–orbit coupling, which is strong on Ta, and can change which is lowest."], "caution": "Some of these results are doubtful; see the notes after them.", "values": {"magnetic_order": "antiferromagnetic", "kind_of_order_is_decided_in_this_method": true, "net_moment_μB_per_formula_unit": 0.0, "site_moments_μB": {"Ta": [0.58, -0.58], "Ge": [0.04, -0.04]}, "with_spin_orbit": {"sizes_of_spin_moments_μB": {"Ta": 0.56}}, "without_it_on_the_same_k_points": {"sizes_of_spin_moments_μB": {"Ta": 0.59}}, "list_of_orders": [{"order": "the ground state's order (spins opposed in all of the Ta–Ta pairs at 3.83 Å and none at 4.92 Å)", "energy_meV_per_magnetic_atom": -21}, {"order": "no moments", "energy_meV_per_magnetic_atom": 0}]}, "structure": {"cell": {"a": 6.965, "c": 3.832}, "sites": [["Sc", "4g", 0.1725, 0.6725, 0], ["Ta", "2b", 0, 0, 0.5], ["Ge", "4h", 0.367, 0.867, 0.5]], "relaxed_in": "r²SCAN", "starting_structure": "a calculated one from the Alexandria database"}, "ground_state": {"method": "r²SCAN", "program": "dft", "energy_above_hull_meV_per_atom": 101}, "notes_on_the_results": {"notes": ["By their coarse meshes of k-points, the list's energies can be several meV off.", "Spins are opposed in all of the Ta–Ta pairs at 3.83 Å and in none at 4.93 Å. The spins form alternating (001) layers, 3.8 Å apart. Only some starts reach its moments, and DFT often gives such a metal moments that the real one lacks, so this one's may not be real.", "This is the lowest state found from 11 collinear starts. The list's distances and energies, per Ta, are from rougher runs with fewer k-points, on the structure relaxed from parallel spins. With the two compared states relaxed and with the full k-points, this state lies 26 meV per Ta below the state without moments."]}}